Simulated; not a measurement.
{"formula": "CaNi2Si2", "space_group": "I4/mmm", "property": "surface energy and work function", "of": {"face": "(0 0 1)", "termination": "half a plane of Ca, with Si at 1.27 Å beneath it as cut"}, "method": {"name": "r²SCAN on a slab", "program": "dft", "known_error": "In our r²SCAN tests, work functions were 0.2 eV too low on average and up to 0.7 (37 faces of 16 crystals), and five elements' mean surface energies within 21% of measurement; compounds' are untested."}, "notes": ["The slab has no spin, so any moment that Ni would take up at the face is left out.", "The surface stress is rough: in our test on one face of a metal, it went from 0.8 to 1.9 N/m with the mesh and the thickness.", "The cut leaves half of one plane on each side, and a face that ends in a whole plane can have very different values.", "The cut breaks 25.5 Ca–Ni (3.12 Å), 25.5 Ca–Si (3.07 Å) and 6.4 Si–Si (2.53 Å) bonds per nm², for the two new faces together.", "The slab is bare and stoichiometric. A learned potential (PET-OMat) chose its cut and starting positions, from which r²SCAN relaxed it. A reconstruction may have been missed, and no other thickness was tried."], "structure": {"cell": {"a": 3.96, "c": 9.65}, "sites": [["Ca", "2a", 0, 0, 0], ["Ni", "4d", 0, 0.5, 0.25], ["Si", "4e", 0, 0, 0.369]], "relaxed_in": "r²SCAN", "starting_structure": "a calculated one from the Materials Project", "slab": {"atoms": 30, "thickness_A": 14.5, "surface_cell": {"a": 3.96, "b": 7.92, "gamma": 90.0}}}, "values": {"surface_energy_J_per_m2": 1.47, "work_function_eV": 2.3, "tensile_surface_stress_averaged_over_directions_N_per_m": 0.1, "outer_atoms_move_out_from_slab_middle_A": {"Ca": -0.22}}, "ground_state": {"method": "r²SCAN", "program": "dft", "energy_above_hull_meV_per_atom": 0, "magnetic_order": "none"}, "notes_on_the_results": {"notes": ["Another cut of this face gives 1.41 J/m², as the mean of its two sides."]}, "run_times": {"this_property": ["The learned potential PET-OMat, first guess at the structure, which DFT may not use (5 atoms): 14 s on 4 vCPUs (Intel Xeon).", "The learned potential PET-OMat, screening and relaxations of candidate slabs, 3 runs (at most 112 atoms): from 38 s (1 face) to 3.0 min (12 faces) on 16 vCPUs, summing to 4.3 min.", "r²SCAN relaxation in a fixed cell (30 atoms, 50 k-points, cell with vacuum, 4 steps): 4.8 min on 4 vCPUs (Intel Xeon Platinum 8488C).", "r²SCAN single point, 4 runs: from 9 s (5 atoms, 14×14×14 k-mesh) to 3.8 min (30 atoms, 98 k-points, cell with vacuum) on 4 vCPUs, summing to 5.0 min.", "r²SCAN relaxation in a fixed cell, 4 runs (cell with vacuum): from 18 s (15 atoms, 100 k-points, 4 steps) to 61 s (40 atoms, 35 k-points, 5 steps) on 16 vCPUs (AMD EPYC), summing to 2.5 min.", "r²SCAN single point, 2 runs: 39 s (5 atoms, 3,528 k-points) and 52 s (15 atoms, 196 k-points, cell with vacuum) on 4 vCPUs (AMD EPYC).", "r²SCAN single point, 4 runs: from 37 s (10 atoms, 1,260 k-points) to 79 s (40 atoms, 70 k-points, cell with vacuum) on 16 vCPUs (AMD EPYC), summing to 3.6 min.", "Together these used 3.6 vCPU-hours.", "These runs were for 5 cuts of its faces together."]}}